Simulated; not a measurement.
{"series": "Permittivity and gap: perovskite ATiO₃ with 4 Ca for A in 8 formula units, with its cations in a quasi-random order, stress-free", "what_changes": "A", "about": "These values are gathered from the members' own records, and the series may have further members that aren't given here. A pair of members is compared in the methods that have both. The methods disagree on it if two put it in opposite orders, each by more than any stated margin, and it's otherwise too close to tell if one is within that margin. Signs are counted likewise. A percentage is null where the mean size is within the margin. Agreement between methods doesn't show that they're right.", "quantities": [{"quantity": "1000 over the mean static permittivity", "methods_and_checks": [{"for": ["Ba"], "about": "DFT in VASP at 0 K, in small ordered cells, from structures that the learned potential PET-MAD proposed. Each functional has its own relaxations. A ferroelectric cell's permittivity is that of one frozen domain. So a dopant or strain that makes it more polar can lower it here, and yet raise it at room temperature, by bringing the Curie point nearer. No such permittivity has a check against measurements. Of the checks against measurements that bear on such cells, r²SCAN+rVV10 passed 2 and missed 3, as the members' records say. It missed the check of changes with doping and alloying. A doped cell is one arrangement in one shape of cell, either of which can decide the sign of a change."}, {"for": ["Sr"], "about": "DFT in VASP at 0 K, in small ordered cells, from structures that the learned potential PET-MAD proposed. Each functional has its own relaxations. A ferroelectric cell's permittivity is that of one frozen domain. So a dopant or strain that makes it more polar can lower it here, and yet raise it at room temperature, by bringing the Curie point nearer. No such permittivity has a check against measurements. Of the checks against measurements that bear on such cells, r²SCAN+rVV10 passed 2 and missed 3, as the members' records say. It missed the check of changes with doping and alloying. A doped cell is one arrangement in one shape of cell, either of which can decide the sign of a change. Undoped SrTiO₃ is slightly ferroelectric here in r²SCAN+rVV10 and PBEsol, but not in the LDA, so a change that undoes this can raise its permittivity. The real crystal isn't polar even when cold, because of its ions' quantum motion, which is left out here."}], "members": [{"member": "Ba", "note": "As the cell repeats, its added Ca atoms form an endless network of sites under 4 Å apart. Its own record lists a doubt."}, {"member": "Sr", "note": "As the cell repeats, its added Ca atoms form an endless network of sites under 4 Å apart. Its own record lists a doubt."}]}, {"quantity": "the permittivity between fields of ±1 MV/cm along the most polarisable axis", "methods_and_checks": ["DFT in VASP at 0 K, in small ordered cells, from structures that the learned potential PET-MAD proposed. Each functional has its own relaxations. Of the checks against measurements that bear on such cells, r²SCAN+rVV10 passed none and missed 1, as the members' records say. A doped cell is one arrangement in one shape of cell, either of which can decide the sign of a change."], "members": [{"member": "Ba", "note": "As the cell repeats, its added Ca atoms form an endless network of sites under 4 Å apart. Its own record lists a doubt."}, {"member": "Sr", "note": "As the cell repeats, its added Ca atoms form an endless network of sites under 4 Å apart. Its own record lists a doubt."}]}, {"quantity": "the gap, in eV", "methods_and_checks": ["DFT in VASP at 0 K, in small ordered cells, from structures that the learned potential PET-MAD proposed. Each functional has its own relaxations, but for the hybrids and any G₀W₀, which are on the r²SCAN+rVV10 structures. Of the checks against measurements that bear on such cells, HSE06 passed 1 and missed none, as the members' records say. A doped cell is one arrangement in one shape of cell, either of which can decide the sign of a change."], "members": [{"member": "Ba", "note": "As the cell repeats, its added Ca atoms form an endless network of sites under 4 Å apart. Its own record lists a doubt.", "r²SCAN+rVV10": 2.36, "PBEsol": 1.96, "LDA": 1.93, "HSE06": 3.52, "dielectric-dependent hybrid": 3.55}, {"member": "Sr", "note": "As the cell repeats, its added Ca atoms form an endless network of sites under 4 Å apart. Its own record lists a doubt.", "r²SCAN+rVV10": 2.46, "PBEsol": 2.07, "LDA": 2.09, "HSE06": 3.61, "dielectric-dependent hybrid": 3.61}], "agreement": {"margin": 0.02, "all methods": {"on_each_member's_sign": {"agree": 2, "disagree": 0}, "on_each_pair's_order": {"agree": 1, "disagree": 0}}, "PBEsol against r²SCAN+rVV10": {"on_each_member's_sign": {"agree": 2, "disagree": 0}, "on_each_pair's_order": {"agree": 1, "disagree": 0}, "mean_difference": -0.395, "mean_absolute_difference_as_percent_of_the_mean_size": 16.4, "mean_absolute_difference_in_changes_between_members_as_percent_of_their_mean_size": 10.0}, "LDA against r²SCAN+rVV10": {"on_each_member's_sign": {"agree": 2, "disagree": 0}, "on_each_pair's_order": {"agree": 1, "disagree": 0}, "mean_difference": -0.4, "mean_absolute_difference_as_percent_of_the_mean_size": 16.6, "mean_absolute_difference_in_changes_between_members_as_percent_of_their_mean_size": 60.0}, "HSE06 against r²SCAN+rVV10": {"on_each_member's_sign": {"agree": 2, "disagree": 0}, "on_each_pair's_order": {"agree": 1, "disagree": 0}, "mean_difference": 1.16, "mean_absolute_difference_as_percent_of_the_mean_size": 47.9, "mean_absolute_difference_in_changes_between_members_as_percent_of_their_mean_size": 10.0}, "dielectric-dependent hybrid against r²SCAN+rVV10": {"on_each_member's_sign": {"agree": 2, "disagree": 0}, "on_each_pair's_order": {"agree": 1, "disagree": 0}, "mean_difference": 1.17, "mean_absolute_difference_as_percent_of_the_mean_size": 48.5, "mean_absolute_difference_in_changes_between_members_as_percent_of_their_mean_size": 40.0}}}]}